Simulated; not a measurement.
{"formula": "MgZn3S4", "space_group": "P-43m", "property": "point defect", "of": {"defect": "interstitial Zn"}, "method": {"name": "HSE06 supercell at one k-point, with the atoms held where r²SCAN left them after a search in PBEsol, and corrected for its size", "program": "VASP 6.6.1, with our DFT code for the band gap and the permittivities, and pydefect 0.10.1 for the correction", "known_error": "This sort of defect wasn't checked systematically, but donors' levels deeper than 0.1 eV were 0.3 eV from measured ones on average, and anion vacancies' 0.5 eV."}, "notes": ["Only its likeliest places were calculated, so a lower one may have been missed. Only the nearest neighbours are listed, so longer bonds may be left out.", "The remaining notes are on the crystal's structure and ground state.", "The gap in r²SCAN is typically 20 to 30% too narrow, by our tests."], "caution": "Some of these results are doubtful; see the notes after them.", "structure": {"cell": {"a": 5.458}, "sites": [["Mg", "1a", 0, 0, 0], ["Zn", "3c", 0, 0.5, 0.5], ["S", "4e", 0.2562, 0.2562, 0.2562]], "relaxed_in": "r²SCAN", "starting_structure": "a calculated one from the Materials Project"}, "values": {"host_band_gap_eV": 3.57, "stable_charges": null, "transition_levels": [{"charges": "+2/0", "above_valence_band_eV": null, "below_conduction_band_eV": null}]}, "ground_state": {"method": "r²SCAN", "program": "our DFT code", "energy_above_hull_meV_per_atom": 19, "magnetic_order": "none"}, "notes_on_the_results": {"notes": ["Charges from +2 to −4 were calculated, in a supercell of 48 atoms whose images lie 9.5 Å apart. There, at one mean-value k-point, away from Γ, VASP relaxed 15 defect structures with PBEsol, and then, with r²SCAN, the best at each charge that the defect held. A relaxation stops, often at its first step in the second functional, once it is predicted to gain under 4 meV more in the first or 8 meV in the second, and that gain is counted. One that runs out of steps may have up to 50 meV left. The size correction (after Kumagai and Oba) uses a static permittivity of 8.0.", "VASP then ran HSE06 on four of the defect's structures and on the perfect cell, with the atoms held. Those are the states that were stable in r²SCAN or might become so, and the hybrid hasn't tested any other charge. The valence-band top is the perfect cell's highest level, moved by r²SCAN's step from its k-point to the true top, and the gap of 3.6 eV is HSE06's by our DFT code.", "As the Fermi level rises through the gap, the defect's charge seems to go from +2 to 0. (+2/0) isn't settled: at a charge of +1, the search for a trapped electron found only one that has at most a quarter of its orbital on any one atom, and whose depth this method can't give. Such a carrier can still be a small polaron that one atom shares with its neighbours. By r²SCAN or r²SCAN+rVV10, with the self-interaction taken out, most that we examined had over two thirds of their orbital on seven atoms. Whatever that state's energy, the charges +2 and 0 cross 2.77 eV above the valence-band top and 0.80 eV below the conduction-band bottom. The charge of 0 may not be stable at all, since the state at a charge of +1 may lie lower. No negative state was found to be stable in the gap (though the crossing (0/−1) lies only 0.06 eV inside the conduction band).", "Counting from the valence-band top, the study from r²SCAN's energies, in the same gap, has (+2/0) unsettled at 2.69 eV; (0/−1) at 3.52 eV.", "At a charge of +2, it has 4 S at 2.31 Å. At a charge of 0, it has 1 S at 2.16 Å and 1 Zn at 2.23 Å, and one S atom has moved 1.5 Å away from it.", "HSE06 often makes so wide a gap too narrow, by a few tenths of an eV or, in the widest, by over 2 eV, so levels may lie further from one edge or both than is given, and one just inside the true gap may be missed."]}, "run_times": {"this_property": ["Our DFT code, r²SCAN single point (8 atoms, 54 k-points): 6 s on 4 vCPUs (AMD EPYC).", "Our DFT code, HSE06 single point with band energies (8 atoms, 54 k-points, bands at 1 k-point): 13 s on 16 vCPUs (AMD EPYC).", "Our DFT code, r²SCAN single point with band energies (8 atoms, 108 k-points, bands at 4 k-points): 4 s on 4 vCPUs (AMD EPYC).", "Our DFT code, r²SCAN DFPT Γ-point phonons, permittivity and Born charges with their ground state (8 atoms, 5×5×5 k-mesh, further k-points of its own for the field's response): 27 s on 16 vCPUs (Intel Xeon).", "pydefect, finite-size charge corrections, 28 runs: 2 to 4 s each on 4 vCPUs (Intel Xeon), summing to 68 s.", "Its runs, timed or not, include those on the perfect crystal, and the semilocal search for the defect's structures."]}}